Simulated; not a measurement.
{"formula": "Li3Y3SnS8", "space_group": "R-3m", "property": "spin–orbit splittings at the band edges", "method": {"name": "r²SCAN with spin–orbit coupling", "program": "dft", "known_error": "In our tests on 11 semiconductors with no atom heavier than tellurium, r²SCAN's split-off energies were typically 5% under the measured ones (in Carrier and Wei, arXiv:cond-mat/0403409), while its gaps are usually too narrow, and its spin splittings have had only one test against measurement (Sakano et al., arXiv:1205.3005)."}, "notes": ["The bands, and so the gap, were made self-consistent with spin–orbit coupling, with no atom moved.", "The crystal has an inversion, which with time reversal keeps every level twofold, so no band's spins are split.", "Coordinates of k are in the reciprocal axes of the conventional cell.", "The remaining notes are on the crystal's structure and ground state.", "The gap in r²SCAN is typically 20 to 30% too narrow, by our tests."], "structure": {"cell": {"a": 7.764, "c": 18.5}, "sites": [["Li", "9d", 0.5, 0, 0.5], ["Y", "9e", 0.5, 0, 0], ["Sn", "3a", 0, 0, 0], ["S", "6c", 0, 0, 0.251], ["S", "18h", 0.1568, 0.8432, 0.0809]], "relaxed_in": "r²SCAN", "starting_structure": "a calculated one from the Alexandria database"}, "values": {"r²SCAN_gap_without_the_coupling_eV": 1.13, "r²SCAN_gap_with_the_coupling_eV": 1.13, "valence_top_at": "near k = (0.12, 0.12, 0)", "conduction_bottom_at": "Γ", "valence_spin_splitting_meV": 0, "valence_spin_splitting_coefficient_α_eV_Å": 0, "conduction_spin_splitting_meV": 0, "conduction_spin_splitting_coefficient_α_eV_Å": 0}, "ground_state": {"method": "r²SCAN", "program": "dft", "energy_above_hull_meV_per_atom": 14, "magnetic_order": "none"}, "notes_on_the_results": {"notes": ["Without the coupling, neither edge is a threefold level that lies clear of the other bands, so no split-off energy is given."]}, "run_times": {"this_property": ["r²SCAN+SOC single point with band energies (15 atoms, 3×3×3 k-mesh, with a search for the band edges over many further k-points): 12 s on 16 vCPUs (Intel Xeon)."]}}